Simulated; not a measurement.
{"formula": "CrNi5Pt6", "space_group": "Immm", "property": "Bader charges", "method": {"name": "r²SCAN, with Bader's analysis of the density", "program": "our DFT code", "known_error": "In our tests on over 100 crystals, our DFT code's and VASP's mean charges of an element differed by 0.01 e in the median, and by about 0.3 e at most, in perchlorates, where our DFT code's match a calculation with all the electrons."}, "notes": ["Sites are numbered by element in the order of the structure's list, and are given only where an element's atoms differ by 0.05 e or more.", "A Bader charge is not an oxidation state: in a salt it's usually smaller, and in an alloy it also counts how the atoms share the space.", "Our own script averages the atoms' charges, and gives any maximum of the density on a bond between two like atoms of a non-metal or metalloid to those atoms.", "Electrons between the atoms, as in an electride, count as an atom's unless the density has a maximum there.", "The values leave out spin–orbit coupling.", "The remaining notes are on the crystal's structure and ground state.", "r²SCAN puts the magnetic metals Cr, Fe and Co too low in energy beside many of their compounds, so one that has been made can seem unstable, most of all where that element is among its competing phases.", "r²SCAN can give a metal moments that are too large, or that the real one lacks, and can choose the wrong order."], "structure": {"cell": {"a": 3.837, "b": 7.21, "c": 11.536}, "sites": [["Cr", "2a", 0, 0, 0], ["Ni", "2d", 0.5, 0, 0.5], ["Ni", "4i", 0, 0, 0.331], ["Ni", "4j", 0.5, 0, 0.1653], ["Pt", "4h", 0, 0.2449, 0.5], ["Pt", "8l", 0, 0.2526, 0.1673]], "relaxed_in": "r²SCAN", "starting_structure": "a calculated one from the Alexandria database"}, "values": {"mean_charges_e": {"Cr": 1.14, "Ni": 0.39, "Pt": -0.52}, "charges_of_unlike_sites_e": {"Ni1": 0.43, "Ni2": 0.42, "Ni3": 0.34, "Pt1": -0.56, "Pt2": -0.5}, "mean_basin_volumes_Å3": {"Cr": 9.3, "Ni": 10.0, "Pt": 16.7}}, "ground_state": {"method": "r²SCAN", "program": "our DFT code", "energy_above_hull_meV_per_atom": 10, "magnetic_order": "ferrimagnetic"}, "run_times": {"this_property": ["Our DFT code, r²SCAN single point with Bader charges (12 atoms, 540 k-points, spin-polarised): 34 s on 16 vCPUs (AMD EPYC)."]}}